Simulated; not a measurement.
{"formula": "CrAsTe", "space_group": "P2_13", "property": "lattice thermal conductivity", "of": {"temperature_K": 300}, "method": {"name": "the phonons' Boltzmann equation with three-phonon, four-phonon and isotope scattering but none by spins, and wave-like tunnelling between branches, on forces from r²SCAN", "program": "The DFT code, phono3py 4.13 and FourPhonon 1.3, with our own scripts for the force constants", "known_error": "In our test of r²SCAN near 300 K on 44 crystals that are bonded in three dimensions, it lay typically 13% above single crystals' measured values and 50% above polycrystals', and one in ten was off by a factor of 2. None of those was a metal or a magnet, or held hydrogen."}, "notes": ["The conductivity is a mean over directions, for the perfect lattice as it is at 0 K, whether or not that survives to this temperature.", "The force constants were fitted to the forces in 90 randomly displaced supercells, with Born charges found by perturbation theory with PBEsol+U, on the crystal as relaxed in that, with a U of 2.8 eV on Cr.", "The forces are those of the ferromagnetic state that was calculated, at 0 K. Heat that the spins carry is left out, and so is their scattering of phonons. That scattering would lower the lattice's part, above all where the spins are disordered. In our test at 300 K, MnF₂, MnO and MnTe, and NiO and Fe₂O₃ with a U, came out at 0.7 to 1.4 times their measured conductivities, but Cr₂O₃ at 3.4 times.", "The strongest bonds set the cubic forces' share, which says little of a loosely held atom.", "The carriers' medians are weighted by the heat that each mode carries, and that of the free path needn't be the product of the other two. These medians follow whichever modes still carry the heat, so more scattering can raise them.", "Branches are counted from the lowest at each wavevector.", "The phonons' mesh has 729 wavevectors, and a listed mode's share of the heat is that of all its equivalent wavevectors together. The modes nearest Γ also stand for the longer waves that the mesh misses, so their shares, and those of the lowest frequencies, depend on the mesh.", "Tunnelling between branches is in the conductivity, and is left out of the shares of the heat and of the medians.", "The grains' walls are taken to scatter every phonon.", "The crystal is taken as perfectly ordered, and any mixing of its elements on one kind of site, as in a solid solution, would usually lower the conductivity, and greatly if their masses differ widely.", "The heat capacity and the diffusivity too are the vibrations' alone.", "Wavevectors q are in the reciprocal axes of the conventional cell.", "The values leave out spin–orbit coupling.", "The remaining notes are on the crystal's structure and ground state.", "r²SCAN can choose the wrong magnetic order, or give one to a crystal that really has none."], "caution": "The crystal's structure or ground state is in some doubt; see the notes after the results.", "values": {"conductivity_W_per_m_K": 15, "isotopically_pure_conductivity_W_per_m_K": 16, "conductivity_in_100_nm_grains_W_per_m_K": 6.7, "frequency_below_which_heat_is_carried_in_100_nm_grains_cm-1": {"50%": 69, "90%": 110}, "percent_of_heat_by_the_lowest_three_branches_in_100_nm_grains": 72, "lattice_thermal_diffusivity_mm2_per_s": 8.4, "isochoric_heat_capacity_MJ_per_m3_K": 1.79, "heat_carriers": {"median_free_path_nm": 140, "median_speed_km_per_s": 2.4, "median_lifetime_ps": 57, "percent_of_heat_capacity_that_carries_half_the_heat": 1.7}, "frequency_below_which_heat_is_carried_cm-1": {"50%": 60, "90%": 90}, "percent_of_heat_by_frequency_cm-1": {"0 to 40": 23, "40 to 60": 26, "60 to 80": 35, "80 to 100": 10, "100 to 120": 4, "over 120": 3}, "percent_of_heat_by_branch": {"1": 32, "2": 26, "3": 26, "4": 5, "5": 2, "6": 1, "7 to 36": 8}, "modes_that_carry_the_most_heat": [{"branch": 3, "at": "q = (1/9, 1/9, 0)", "equivalent_wavevectors": 12, "frequency_cm-1": 38, "speed_km_per_s": 4.5, "lifetime_ps": 72, "percent_of_heat": 4.0}, {"branch": 3, "at": "q = (1/9, 0, 0)", "equivalent_wavevectors": 6, "frequency_cm-1": 29, "speed_km_per_s": 4.9, "lifetime_ps": 94, "percent_of_heat": 3.6}, {"branch": 3, "at": "q = (2/9, 1/9, 1/9)", "equivalent_wavevectors": 24, "frequency_cm-1": 64, "speed_km_per_s": 4.0, "lifetime_ps": 55, "percent_of_heat": 3.5}, {"branch": 3, "at": "q = (1/9, 1/9, 1/9)", "equivalent_wavevectors": 8, "frequency_cm-1": 46, "speed_km_per_s": 4.4, "lifetime_ps": 96, "percent_of_heat": 3.0}, {"branch": 3, "at": "q = (2/9, 0, 1/9)", "equivalent_wavevectors": 12, "frequency_cm-1": 60, "speed_km_per_s": 4.2, "lifetime_ps": 57, "percent_of_heat": 2.0}, {"branch": 2, "at": "q = (2/9, 1/9, 1/9)", "equivalent_wavevectors": 24, "frequency_cm-1": 41, "speed_km_per_s": 2.8, "lifetime_ps": 63, "percent_of_heat": 2.0}, {"branch": 3, "at": "q = (2/9, 1/9, 0)", "equivalent_wavevectors": 12, "frequency_cm-1": 60, "speed_km_per_s": 4.1, "lifetime_ps": 57, "percent_of_heat": 2.0}, {"branch": 1, "at": "q = (2/9, 2/9, 1/9)", "equivalent_wavevectors": 24, "frequency_cm-1": 48, "speed_km_per_s": 2.5, "lifetime_ps": 72, "percent_of_heat": 1.8}], "heat_capacity_weighted_anharmonic_linewidth_percent_of_frequency": 0.42, "cubic_forces_at_classical_thermal_displacements_percent_of_harmonic": 16, "four_phonon_percent_of_heat_carrying_phonons_scattering": 4, "tunnelling_percent_of_conductivity": 1}, "structure": {"cell": {"a": 6.39}, "sites": [["Cr", "4a", 0.2655, 0.2655, 0.2655], ["As", "4a", 0.8689, 0.8689, 0.8689], ["Te", "4a", 0.6325, 0.6325, 0.6325]], "relaxed_in": "r²SCAN", "starting_structure": "a calculated one from the Alexandria database"}, "ground_state": {"method": "r²SCAN", "program": "dft", "energy_above_hull_meV_per_atom": 5, "magnetic_order": "ferromagnetic"}, "notes_on_the_results": {"notes": ["The conductivity would be 4% higher without four-phonon scattering, and 1% lower in the relaxation-time approximation.", "Our own correction for the longest sound waves, which phono3py's mesh samples poorly, gives 8% of the conductivity.", "By the fitted force constants, the lowest optical mode at Γ is 89 cm⁻¹, with 60% of its kinetic energy on Te, 26% on As and 14% on Cr; and the lowest mode of the waves that double the cell, at X, is 64 cm⁻¹, moving the atoms mostly across the wavevector, with 55% of its kinetic energy on Te, 28% on As and 17% on Cr. A mode can be low because its atoms are heavy, so these shares needn't show which atom is held most loosely.", "A separate calculation of its harmonic spectrum, by frozen waves, found no imaginary mode at its own wavevectors.", "The remaining notes are on the crystal's structure and ground state.", "Without a U, the gap in r²SCAN of a compound with moments on an open d shell can be several times too narrow."]}, "run_times": {"this_property": ["Drawing of randomly displaced supercells: 1 s on 4 vCPUs (Intel Xeon).", "r²SCAN single point, 94 runs (spin-polarised): from 13 s (48 atoms, 4 k-points) to 84 s (60 atoms, 12 k-points) on 16 vCPUs (AMD EPYC), summing to 54 min.", "PBEsol+U single point, 14 runs (12 atoms, spin-polarised): from 6 s (3×3×3 k-mesh, light settings) to 36 s (256 k-points) on 4 vCPUs (AMD EPYC), summing to 3.4 min.", "PBEsol+U search for the lowest filling of the orbitals, 2 runs (12 atoms, 3×3×3 k-mesh, spin-polarised, light settings): 6 to 9 s each on 4 vCPUs (AMD EPYC).", "PBEsol+U relaxation (12 atoms, 5×5×5 k-mesh, spin-polarised, 5 steps): 14 s on 16 vCPUs (AMD EPYC).", "PBEsol+U single point with band energies, 4 runs (12 atoms, 250 k-points, spin-polarised): from 26 s (bands at 4 k-points) to 51 s (bands at 37 k-points) on 4 vCPUs (AMD EPYC), summing to 2.3 min.", "PBEsol+U single point with band energies (12 atoms, 250 k-points, bands at 42 k-points, spin-polarised): 18 s on 16 vCPUs (AMD EPYC).", "PBEsol+U DFPT permittivity and Born charges with their ground state (12 atoms, 250 k-points, further k-points of its own for the field's response, spin-polarised): 60 s on 16 vCPUs (AMD EPYC).", "phono3py and FourPhonon, phonon Boltzmann transport with three-phonon scattering and randomly sampled four-phonon processes, after a fit of force constants to given forces (12 atoms, 729 three-phonon q-points): 89 s on 16 vCPUs (AMD EPYC).", "Together these used 16 vCPU-hours."]}}